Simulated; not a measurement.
{"subject": "2H-WS₂ with Nb on 4.17% of the W sites (7.7×10²⁰ cm⁻³)", "series": ["Dopants on 4.17% of the W sites of 2H-WS₂ (7.7×10²⁰ cm⁻³)", "Nb on W in 2H-WS₂"], "host": {"name": "2H-WS₂", "space_group": "P6_3/mmc", "conventional_vectors_ang": {"a": [3.17, 0.0, 0.0], "b": [-1.585, 2.746, 0.0], "c": [0.0, 0.0, 12.494]}, "about": "Its lattice was relaxed beforehand in our DFT code, with r²SCAN+rVV10. It's the bulk layered crystal, and not a monolayer. Where the cell has several layers, only one holds a dopant.", "conduction_edge_at": "0.53 of the way from Γ to K", "valence_edge_at": "Γ"}, "cell": {"about": "One neutral dopant in a periodic cell with the undoped lattice, so the dopants form an ordered array, all of them substitutional, with no pairs, clusters or compensating defects. It doesn't show whether so much can be dissolved, or how much of it would be active in a real sample. In particular, one neutral dopant can't form a negative DX centre by taking another's electron.", "formula": "W23S48Nb", "nearest_dopants_apart_ang": 11.0, "vectors_ang": [[0.0, -10.983, 0.0], [-9.511, -5.491, 0.0], [0.0, 0.0, -12.494]]}, "structure": {"method": "r²SCAN+rVV10 in VASP 6.6.1 (our patched build), on a k-mesh of 3×3×3, through Γ, with our own optimiser. PBEsol first relaxed 6 starts with no symmetry in a cell of 72 atoms: the dopant on its site, with its neighbours moved out or in, with a bond broken in either of two ways, and shaken. r²SCAN+rVV10 then relaxed the lowest few there, each with the symmetry that it nearly had, and the best once more with no symmetry and a bond stretched. A form with less symmetry is taken only if it's lower by about 0.03 eV. In r²SCAN+rVV10, a dopant whose valence differs from the replaced atom's began with a moment, and unless one is given lost it, or was lower without it. A hybrid's own relaxation, which wasn't run, might trap a carrier that this leaves free.", "site": "W site, beside 6 S", "point_group": "-6m2", "keeps_the_site's_symmetry": true, "dopant's_move_ang": 0.0, "bonds_ang": ["S 2.446", "S 2.446", "S 2.446", "S 2.446", "S 2.446", "S 2.446"], "the_replaced_atom's_bonds_ang": ["S 2.409", "S 2.409", "S 2.409", "S 2.409", "S 2.409", "S 2.409"], "atoms_near_the_dopant_ang": ["Nb 0.000 0.000 0.000", "S 0.000 1.870 1.577", "S 0.000 1.870 -1.577", "S -1.620 -0.935 1.577", "S -1.620 -0.935 -1.577", "S 1.620 -0.935 1.577", "S 1.620 -0.935 -1.577", "W -1.599 -2.752 0.000", "W 3.183 -0.009 0.000", "W 1.599 -2.752 0.000", "W -1.584 2.761 0.000", "W -3.183 -0.009 0.000", "W 1.584 2.761 0.000", "S 3.164 1.827 1.559", "S 3.164 1.827 -1.559", "S 0.000 -3.654 1.559", "S 0.000 -3.654 -1.559", "S -3.164 1.827 1.559", "S -3.164 1.827 -1.559"]}, "lattice_strain": {"method": "r²SCAN+rVV10 in VASP 6.6.1 (our patched build): the doped cell's stress, less the undoped cell's and corrected for the plane waves' cutoff and the forces left on its atoms, over the host's stiffness. This is the strain that would free the cell, to first order, averaged over the dopant's orientations. It includes the free carriers' own effect. The bands below are at the undoped lattice, and the gap's further change is the undoped host's under this strain, in r²SCAN+rVV10.", "known_error": "Against measured lattices, for 17 dopants in Si, Ge, diamond, GaAs, GaSb and two oxides, the median error in the strain over the dopants' density was 0.25 Å³, or 9%, with every sign right, which passed our check. In those oxides, Nb's in SrTiO₃ was 1% too large, and Sn's in In₂O₃ 37% too small. It has no layered host.", "mean_linear_strain_percent": -0.055, "by_axis_percent": {"across c": 0.321, "along c": -0.806}, "linear_strain_over_the_dopants'_density_ang3": -0.72, "gap's_further_change_eV": -0.046}, "bands": {"method": "Each method is a self-consistent run in VASP 6.6.1 (our patched build) on the structure above, with a Gaussian smearing of 0.08 eV and no spin–orbit coupling. Our own script unfolds its orbitals by projecting them on the host's Bloch states. A doped cell's band edge is where most of the weight of the host's edge state has gone, so the dopant's own states may lie in the gap beyond it. Where the dopant splits degenerate states, an edge or valley is the mean of those that fold onto one k-point of the cell. Changes are from the same cell with no dopant, and an edge's own shift is against the mean potential at the cores of the host's atoms beyond the dopant's neighbours. A share on an atom is that of the weight within all the atoms' spheres. Carriers count as free where over half of their orbital (or 35%, if that gives a whole number of them) lies on the host's few states nearest the edge, or nearly all on its nearest dozen, and the edge itself holds some. Two filled orbitals that share one such state evenly count as one. The plane waves reach 330 eV, with the PAW files Nb_sv, S_GW and W_sv. The undoped host's Fermi surface for that many carriers comes from fine k-meshes of its primitive cell, in the same method, at 0 K, and gives the rigid bands' values. The unfolded band's shift and slope at 2 pairs of k-points then give the values with the dopant, and those with the same carriers in a uniform background in its place. Those points lie away from the array's Bragg planes, on HSE06's surface for the nearest of 0.5, 1, 2 or 3 carriers in the cell. An ordered array also slows an orbital just by mixing in the host's states that it folds nearby, as a random alloy wouldn't. So the slope is divided by that which the same mixture of up to 14 of the nearest would have in the rigid bands. The Fermi level and the edges keep the array's repulsion between those states, except among nearly level ones, whose mean is taken. The optical mass is ne²/ε₀ωp², with ωp unscreened, so a measured plasma edge lies lower by about √ε∞. It has no enhancement by phonons. None of these functionals has the carriers' dynamical screening, which narrows a real doped crystal's gap, and only the hybrid has part of their exchange. The array folds host states near the valence edge onto each other, and the dopant's self-consistent potential mixes them. The scattering potential is the root-mean-square matrix element between those that first become nearly level, about 0.67 eV from the edge and 0.66 Å⁻¹ apart, times the cell's volume. Where a second band is nearly level at the same wavevector, the mean includes the element with it too, which may be zero by symmetry. In the Born approximation the rate of scattering between them goes as its square. It isn't a mobility, and says nothing of scattering between other states. It's left out where the dopant mixes them strongly with further levels.", "known_error": "The masses missed our check against measured plasma energies: for 10 pairs of host and dopant, HSE06's median error was 32%, and the meta-GGAs' 19 to 34%. In HSE06, Mo in In₂O₃ got no mass, and counts as a miss. P in Ge was within 1%, Sn in In₂O₃ about 10% too light, C in GaAs 45% too heavy, and Nb in SrTiO₃ 65% too light. Two labs' masses for Al in ZnO themselves differ by a factor of 1.8. The rise of the absorption edge, or of the Fermi level over the valence edge, missed our check: for 10 donors in oxides and GaN, HSE06's was always above the measured one, by a median of 0.24 eV, or 82%, and the meta-GGAs' by 0.23 to 0.29 eV. It had the right order in 39 of the 41 pairs of one lab's samples that differ by over 0.05 eV. The gap's narrowing by carriers missed our check: for Si in β-Ga₂O₃ and Zn in GaAs, HSE06 gave only about 12% of that inferred from measurements, and the meta-GGAs about 5%. In our tests on F in ZnO and Al in Si, a cutoff of 620 eV with finer grids moved the meta-GGAs' change of gap, Fermi level and mass by at most 1%. For Al in 54 atoms of Si, a finer k-mesh moved HSE06's by 3%, 1% and under 1%. The array's shape matters. For 147 dopants in two shapes of cell, scaled to one concentration, r²SCAN's change of gap differed by a median of 0.012 eV (28% of it), and for one in ten by over 0.04 eV, or more than its own size. Between two shapes of cell, for 120 donors and acceptors in r²SCAN, the dopant's effect on the Fermi level differed by a median of 0.006 eV (2% of its depth), and for one in ten by over 0.04 eV (9%). Its effect on the mass differed by under 4% of the mass for nine in ten. ", "HSE06, a screened hybrid": {"k_mesh": "2×2×2, shifted off Γ", "spin": "It was run without spin.", "outcome": "Each dopant gives 1 free hole to the host's valence band, or 7.7×10²⁰ cm⁻³.", "undoped_gap_eV": 1.576, "gap_change_eV": -0.087, "conduction_edge": {"shift_eV": 0.04, "weight_kept_percent": 98, "on_the_dopant_percent": 0.9}, "valence_edge": {"shift_eV": 0.127, "weight_kept_percent": 97, "on_the_dopant_percent": 3.7}, "next_valleys": [{"band": "conduction", "at": "0.25 of the way from K to H", "from_the_edge_when_undoped_eV": 0.122, "change_eV": 0.019}], "free_holes": {"with_the_dopant": {"fermi_level_below_the_valence_edge_eV": 0.448, "fermi_level_below_the_conduction_edge_eV": 1.937, "optical_mass_in_electron_masses": 0.71, "unscreened_plasma_energy_eV": 1.22}, "undoped_in_a_uniform_background": {"gap_change_eV": -0.039, "fermi_level_below_the_valence_edge_eV": 0.469, "optical_mass_in_electron_masses": 0.702, "unscreened_plasma_energy_eV": 1.23}, "undoped_with_rigid_bands": {"fermi_level_below_the_valence_edge_eV": 0.454, "optical_mass_in_electron_masses": 0.721, "optical_mass_by_axis": {"across c": 0.682, "along c": 0.817}, "unscreened_plasma_energy_eV": 1.21, "states_at_the_fermi_level_per_eV_cm3": 2.9e+21}}, "band_at_the_fermi_surface": {"slope_over_the_undoped_band's": 1.02, "at_each_pair_of_k_points": [1.02, 1.02], "with_only_the_seven_nearest_put_down_to_the_array": 0.99, "with_the_array's_own_slowing": 0.94, "weight_kept_percent": 91, "on_the_dopant_percent": 6.2, "mostly_in_its_shell": "d", "on_the_replaced_atom_when_undoped_percent": 2.9}, "scattering_potential_for_holes_eV_ang3": 89.0}, "r²SCAN, a meta-GGA": {"k_mesh": "5×5×5, through Γ", "spin": "It was run without spin.", "outcome": "Each dopant gives 1 free hole to the host's valence band, or 7.7×10²⁰ cm⁻³.", "undoped_gap_eV": 1.149, "gap_change_eV": -0.045, "conduction_edge": {"shift_eV": 0.034, "weight_kept_percent": 97, "on_the_dopant_percent": 0.9}, "valence_edge": {"shift_eV": 0.08, "weight_kept_percent": 97, "on_the_dopant_percent": 3.7}, "next_valleys": [{"band": "conduction", "at": "0.25 of the way from K to H", "from_the_edge_when_undoped_eV": 0.168, "change_eV": 0.027}], "free_holes": {"with_the_dopant": {"fermi_level_below_the_valence_edge_eV": 0.4, "fermi_level_below_the_conduction_edge_eV": 1.504, "optical_mass_in_electron_masses": 0.786, "unscreened_plasma_energy_eV": 1.16}, "undoped_in_a_uniform_background": {"gap_change_eV": 0.009, "fermi_level_below_the_valence_edge_eV": 0.423, "optical_mass_in_electron_masses": 0.774, "unscreened_plasma_energy_eV": 1.17}, "undoped_with_rigid_bands": {"fermi_level_below_the_valence_edge_eV": 0.424, "optical_mass_in_electron_masses": 0.772, "optical_mass_by_axis": {"across c": 0.728, "along c": 0.878}, "unscreened_plasma_energy_eV": 1.17, "states_at_the_fermi_level_per_eV_cm3": 3.1e+21}, "rigid_bands'_change_with_spin_orbit_coupling": {"fermi_level's_depth_eV": -0.001, "optical_mass_percent": 1}}, "band_at_the_fermi_surface": {"slope_over_the_undoped_band's": 0.98, "at_each_pair_of_k_points": [0.98, 0.98], "with_only_the_seven_nearest_put_down_to_the_array": 0.96, "with_the_array's_own_slowing": 0.9, "weight_kept_percent": 90, "on_the_dopant_percent": 6.4, "mostly_in_its_shell": "d", "on_the_replaced_atom_when_undoped_percent": 2.8}, "scattering_potential_for_holes_eV_ang3": 82.0}, "TASK, a meta-GGA made for band gaps": {"k_mesh": "5×5×5, through Γ", "spin": "It was run without spin.", "outcome": "Each dopant gives 1 free hole to the host's valence band, or 7.7×10²⁰ cm⁻³.", "undoped_gap_eV": 1.374, "gap_change_eV": -0.06, "conduction_edge": {"shift_eV": 0.031, "weight_kept_percent": 96, "on_the_dopant_percent": 0.8}, "valence_edge": {"shift_eV": 0.091, "weight_kept_percent": 97, "on_the_dopant_percent": 3.8}, "next_valleys": [{"band": "conduction", "at": "0.25 of the way from K to H", "from_the_edge_when_undoped_eV": 0.022, "change_eV": 0.036}], "free_holes": {"with_the_dopant": {"fermi_level_below_the_valence_edge_eV": 0.414, "fermi_level_below_the_conduction_edge_eV": 1.728, "optical_mass_in_electron_masses": 0.754, "unscreened_plasma_energy_eV": 1.18}, "undoped_in_a_uniform_background": {"gap_change_eV": 0.005, "fermi_level_below_the_valence_edge_eV": 0.44, "optical_mass_in_electron_masses": 0.744, "unscreened_plasma_energy_eV": 1.19}, "undoped_with_rigid_bands": {"fermi_level_below_the_valence_edge_eV": 0.441, "optical_mass_in_electron_masses": 0.743, "optical_mass_by_axis": {"across c": 0.698, "along c": 0.853}, "unscreened_plasma_energy_eV": 1.19, "states_at_the_fermi_level_per_eV_cm3": 3e+21}}, "band_at_the_fermi_surface": {"slope_over_the_undoped_band's": 0.98, "at_each_pair_of_k_points": [0.99, 0.98], "with_only_the_seven_nearest_put_down_to_the_array": 0.96, "with_the_array's_own_slowing": 0.89, "weight_kept_percent": 89, "on_the_dopant_percent": 6.6, "mostly_in_its_shell": "d", "on_the_replaced_atom_when_undoped_percent": 2.8}, "scattering_potential_for_holes_eV_ang3": 89.0}, "LAK, a meta-GGA made for gaps and bonding": {"k_mesh": "5×5×5, through Γ", "spin": "It was run without spin.", "outcome": "Each dopant gives 1 free hole to the host's valence band, or 7.7×10²⁰ cm⁻³.", "undoped_gap_eV": 1.193, "gap_change_eV": -0.051, "conduction_edge": {"shift_eV": 0.035, "weight_kept_percent": 97, "on_the_dopant_percent": 1.0}, "valence_edge": {"shift_eV": 0.087, "weight_kept_percent": 97, "on_the_dopant_percent": 3.8}, "next_valleys": [{"band": "conduction", "at": "0.25 of the way from K to H", "from_the_edge_when_undoped_eV": 0.163, "change_eV": 0.03}], "free_holes": {"with_the_dopant": {"fermi_level_below_the_valence_edge_eV": 0.413, "fermi_level_below_the_conduction_edge_eV": 1.554, "optical_mass_in_electron_masses": 0.768, "unscreened_plasma_energy_eV": 1.17}, "undoped_in_a_uniform_background": {"gap_change_eV": 0.003, "fermi_level_below_the_valence_edge_eV": 0.437, "optical_mass_in_electron_masses": 0.756, "unscreened_plasma_energy_eV": 1.18}, "undoped_with_rigid_bands": {"fermi_level_below_the_valence_edge_eV": 0.437, "optical_mass_in_electron_masses": 0.756, "optical_mass_by_axis": {"across c": 0.715, "along c": 0.852}, "unscreened_plasma_energy_eV": 1.18, "states_at_the_fermi_level_per_eV_cm3": 3e+21}}, "band_at_the_fermi_surface": {"slope_over_the_undoped_band's": 0.98, "at_each_pair_of_k_points": [0.98, 0.98], "with_only_the_seven_nearest_put_down_to_the_array": 0.96, "with_the_array's_own_slowing": 0.9, "weight_kept_percent": 90, "on_the_dopant_percent": 6.4, "mostly_in_its_shell": "d", "on_the_replaced_atom_when_undoped_percent": 2.9}, "scattering_potential_for_holes_eV_ang3": 82.0}, "agreement": "The methods agree on the number of free carriers. At the undoped lattice the gap narrows in HSE06, r²SCAN, TASK and LAK. Against the rigid bands', the optical mass changes by no more than 8% in HSE06, r²SCAN, TASK and LAK."}, "run_times": ["PBEsol relaxation of a doped cell in VASP, 6 runs (72 atoms): 330 to 995 s each on 16 vCPUs (AMD EPYC).", "r²SCAN+rVV10 relaxation of a doped cell in VASP, 2 runs (72 atoms): 750 to 4,067 s each on 32 vCPUs (AMD EPYC).", "r²SCAN bands of the doped cell in VASP (72 atoms): 1,242 s on 32 vCPUs (AMD EPYC).", "r²SCAN+rVV10 stress of the doped cell in VASP (72 atoms): 1,683 s on 32 vCPUs (AMD EPYC).", "r²SCAN+rVV10 stress of the undoped cell in VASP (72 atoms): 1,370 s on 32 vCPUs (AMD EPYC).", "r²SCAN bands of the undoped cell in VASP (72 atoms): 874 s on 32 vCPUs (Intel Xeon).", "r²SCAN bands of the undoped cell with carriers in a uniform background in VASP (72 atoms): 738 s on 32 vCPUs (AMD EPYC).", "TASK bands of the doped cell in VASP (72 atoms): 1,215 s on 32 vCPUs (AMD EPYC).", "TASK bands of the undoped cell in VASP (72 atoms): 1,032 s on 32 vCPUs (Intel Xeon).", "TASK bands of the undoped cell with carriers in a uniform background in VASP (72 atoms): 1,128 s on 32 vCPUs (AMD EPYC).", "LAK bands of the doped cell in VASP (72 atoms): 1,202 s on 32 vCPUs (AMD EPYC).", "LAK bands of the undoped cell in VASP (72 atoms): 876 s on 32 vCPUs (Intel Xeon).", "LAK bands of the undoped cell with carriers in a uniform background in VASP (72 atoms): 881 s on 32 vCPUs (AMD EPYC).", "HSE06 bands of the doped cell in VASP (72 atoms): 7,501 s on 32 vCPUs (AMD EPYC).", "HSE06 bands of the undoped cell in VASP (72 atoms): 6,342 s on 32 vCPUs (Intel Xeon).", "HSE06 bands of the undoped cell with carriers in a uniform background in VASP (72 atoms): 6,703 s on 32 vCPUs (AMD EPYC)."]}